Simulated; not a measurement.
{"material": "monolayer MoSSe (Se side down) on In(001)", "family": "contacts to monolayer semiconductors", "design": {"channel": "Se-down-MoSSe", "contact": "In", "face": "(001)"}, "system": "monolayer MoSSe (Se side down) on In(001)", "channel": "MoSSe (Se side down)", "contact": "In", "contact_structure": "body-centred tetragonal", "contact_face": "(001)", "method": "One unstrained sheet on a slab of the contact, relaxed in r²SCAN+rVV10 by our DFT code, with 0.1 eV of Gaussian smearing, from a structure that the learned potential PET-MAD had chosen and relaxed. The free sheet's HSE06 band edges, with spin–orbit shifts from r²SCAN in VASP, are placed by the electrostatic potential at the sheet's innermost atoms. The values are the cells' weighted mean.", "check_against_measurements": {"summary": "Against published spectra of 18 monolayers on clean conductors (such as those of Bruix et al.), hole barriers were 0.20 eV off (root mean square, and 0.64 at worst), and the change from one channel to another 0.13 eV off, while three monolayer transistors' electron barriers (Xing et al. and Liu et al.) were 0.16 to 0.63 eV under the calculated ones. The change from one contact to another is much less sure: in those spectra it was 0.23 eV off, no better than predicting no change (0.20), and in devices, mostly of thicker flakes that were calculated as one sheet, it was 0.34 eV off against 0.42, a gain that rests on one laboratory's series, with only 5 of 14 large calculated changes measured at half their size or more. One more measured contact gave no result, as its relaxation didn't settle. A later comparison, with one spectrum each of MoSSe, WSSe, PtTe₂, phosphorene, arsenene and PbI₂ (such as that of Sakano et al.), was worse: their hole barriers were 0.38 eV off (0.73 for phosphorene), and a change of channel 0.41 eV, against 0.73 for predicting none. Beyond those, only the dichalcogenides of Mo and W, PtSe₂, InSe and GaSe were compared. The other properties, the metallic compounds and most of the other contacts weren't.", "properties": {"electron barrier": {"bar": "missed, with an error of 0.23 eV in a change of contact in spectra, against 0.20 for predicting no change, though it met the bar in devices and, over all the spectra, for a change of channel", "least_change_taken_as_resolved": "0.45 eV"}, "hole barrier": {"bar": "missed, with an error of 0.23 eV in a change of contact in spectra, against 0.20 for predicting no change, though it met the bar in devices and, over all the spectra, for a change of channel", "least_change_taken_as_resolved": "0.45 eV"}}, "failed": {"a barrier's change between two contacts, against spectra": "an error in a change of 0.23 eV, against a bar of 0.40 and 0.20 for predicting no change, though it beat that against devices"}}, "limits": "This is an ideal, clean and static contact to an undoped sheet, unlike a metal that is evaporated straight onto one. The free sheet's edges are moved rigidly, which leaves out the contact's screening of the gap and the mixing of their states. Barriers read from transistors can be far lower. Only pure Fe, Co and Ni have spin, and no charge density wave is looked for, though a contact's free top layer can relax into one. The sheet can shift one thin slab's work function by up to about 0.3 eV.", "notes": ["its edges are moved with the potential at its middle, so once carriers enter a band that lies on one side, the barriers can be off by about 0.3 eV"], "definitions": "The electron barrier is the sheet's conduction edge less the Fermi level, and the hole barrier the Fermi level less its valence edge. The spacing is between the two facing planes of atoms. The work of separation parts the two without letting either relax.", "free_sheet": {"structure": "Janus 2H", "lattice_A": [3.237, 3.237], "ionisation_energy_eV": 5.588, "electron_affinity_eV": 3.641}, "values": {"electron_barrier_eV": 0.664, "hole_barrier_eV": 1.283, "work_function_of_slab_underside_eV": 4.075, "vacuum_level_change_on_adding_sheet_eV": 0.972, "rigid_work_of_separation_J_per_m2": 0.4, "spacing_between_outer_planes_A": 3.267}, "cells": [{"contact_thickness": "4 planes", "contact_strains": [0.0083, -0.0021], "area_A2": 72.58, "weight": 0.5, "values": {"electron_barrier_eV": 0.635, "hole_barrier_eV": 1.312, "work_function_of_slab_underside_eV": 4.059, "vacuum_level_change_on_adding_sheet_eV": 0.96, "rigid_work_of_separation_J_per_m2": 0.396, "spacing_between_outer_planes_A": 3.273}, "largest_force_eV_per_A": 0.011, "structure_from_learned_potential": {"cell_A": [[3.237, 0.0, 0.0], [0.0, 22.424, 0.0], [0.0, 0.0, 28.064]], "symbols": ["Mo", "S", "Se", "Mo", "S", "Se", "Mo", "S", "Se", "Mo", "S", "Se", "Mo", "S", "Se", "Mo", "S", "Se", "Mo", "S", "Se", "Mo", "S", "Se", "In", "In", "In", "In", "In", "In", "In", "In", "In", "In", "In", "In", "In", "In", "In", "In", "In", "In", "In", "In", "In", "In", "In", "In", "In", "In", "In", "In"], "positions_A": [[2.342, 16.422, 19.508], [2.34, 18.309, 21.016], [2.342, 18.27, 17.797], [3.959, 19.224, 19.471], [3.961, 21.107, 20.983], [3.966, 21.078, 17.764], [2.344, 22.027, 19.441], [2.339, 23.896, 20.972], [2.34, 23.896, 17.753], [3.958, 24.83, 19.44], [3.96, 26.686, 20.987], [3.962, 26.713, 17.77], [2.342, 27.633, 19.464], [2.339, 29.483, 21.021], [2.342, 29.522, 17.803], [3.958, 30.436, 19.5], [3.96, 32.292, 21.051], [3.961, 32.319, 17.834], [2.342, 33.24, 19.526], [2.339, 35.107, 21.064], [2.342, 35.109, 17.846], [3.959, 36.042, 19.531], [3.96, 37.924, 21.049], [3.962, 37.897, 17.833], [-0.038, 19.199, 14.436], [0.057, 15.983, 14.445], [0.011, 12.792, 14.449], [0.02, 9.616, 14.444], [-0.014, 6.435, 14.443], [0.006, 3.228, 14.441], [0.0, 0.005, 14.443], [1.618, 17.619, 11.921], [1.618, 14.416, 11.921], [1.618, 11.212, 11.921], [1.618, 8.009, 11.921], [1.618, 4.805, 11.921], [1.618, 1.602, 11.921], [1.618, 20.822, 11.921], [3.237, 16.017, 9.48], [3.237, 12.814, 9.48], [3.237, 9.61, 9.48], [3.237, 6.407, 9.48], [3.237, 3.204, 9.48], [3.237, 0.0, 9.48], [3.237, 19.221, 9.48], [1.618, 14.416, 7.0], [1.618, 11.212, 7.0], [1.618, 8.009, 7.0], [1.618, 4.805, 7.0], [1.618, 1.602, 7.0], [1.618, 20.822, 7.0], [1.618, 17.619, 7.0]]}, "structure_after_dft": {"cell_A": [[3.237, 0.0, 0.0], [0.0, 22.424, 0.0], [0.0, 0.0, 28.064]], "symbols": ["Mo", "S", "Se", "Mo", "S", "Se", "Mo", "S", "Se", "Mo", "S", "Se", "Mo", "S", "Se", "Mo", "S", "Se", "Mo", "S", "Se", "Mo", "S", "Se", "In", "In", "In", "In", "In", "In", "In", "In", "In", "In", "In", "In", "In", "In", "In", "In", "In", "In", "In", "In", "In", "In", "In", "In", "In", "In", "In", "In"], "positions_A": [[2.344, 16.423, 19.484], [2.342, 18.308, 20.983], [2.34, 18.274, 17.763], [3.96, 19.225, 19.451], [3.963, 21.104, 20.957], [3.964, 21.084, 17.737], [2.345, 22.029, 19.43], [2.341, 23.894, 20.953], [2.34, 23.9, 17.731], [3.959, 24.83, 19.434], [3.963, 26.686, 20.972], [3.963, 26.713, 17.753], [2.345, 27.633, 19.459], [2.341, 29.486, 21.003], [2.341, 29.518, 17.784], [3.959, 30.435, 19.491], [3.962, 32.296, 21.027], [3.962, 32.314, 17.811], [2.344, 33.239, 19.511], [2.342, 35.111, 21.032], [2.341, 35.106, 17.815], [3.96, 36.042, 19.508], [3.962, 37.925, 21.014], [3.963, 37.898, 17.798], [-0.071, 19.195, 14.497], [0.074, 15.987, 14.503], [-0.053, 12.8, 14.499], [0.039, 9.624, 14.506], [-0.031, 6.44, 14.503], [0.008, 3.231, 14.501], [0.028, 0.003, 14.497], [1.618, 17.619, 11.966], [1.618, 14.416, 11.966], [1.618, 11.212, 11.966], [1.618, 8.009, 11.966], [1.618, 4.805, 11.966], [1.618, 1.602, 11.966], [1.618, 20.822, 11.966], [3.237, 16.017, 9.481], [3.237, 12.814, 9.481], [3.237, 9.61, 9.481], [3.237, 6.407, 9.481], [3.237, 3.204, 9.481], [3.237, 0.0, 9.481], [3.237, 19.221, 9.481], [1.618, 14.416, 6.982], [1.618, 11.212, 6.982], [1.618, 8.009, 6.982], [1.618, 4.805, 6.982], [1.618, 1.602, 6.982], [1.618, 20.822, 6.982], [1.618, 17.619, 6.982]]}}, {"contact_thickness": "5 planes", "contact_strains": [0.0083, -0.0021], "area_A2": 72.58, "weight": 0.5, "values": {"electron_barrier_eV": 0.693, "hole_barrier_eV": 1.254, "work_function_of_slab_underside_eV": 4.091, "vacuum_level_change_on_adding_sheet_eV": 0.985, "rigid_work_of_separation_J_per_m2": 0.405, "spacing_between_outer_planes_A": 3.261}, "largest_force_eV_per_A": 0.014, "structure_from_learned_potential": {"cell_A": [[3.237, 0.0, 0.0], [0.0, 22.424, 0.0], [0.0, 0.0, 30.578]], "symbols": ["Mo", "S", "Se", "Mo", "S", "Se", "Mo", "S", "Se", "Mo", "S", "Se", "Mo", "S", "Se", "Mo", "S", "Se", "Mo", "S", "Se", "Mo", "S", "Se", "In", "In", "In", "In", "In", "In", "In", "In", "In", "In", "In", "In", "In", "In", "In", "In", "In", "In", "In", "In", "In", "In", "In", "In", "In", "In", "In", "In", "In", "In", "In", "In", "In", "In", "In"], "positions_A": [[2.352, 16.432, 22.022], [2.35, 18.319, 23.53], [2.351, 18.279, 20.312], [3.969, 19.234, 21.985], [3.971, 21.117, 23.496], [3.975, 21.088, 20.279], [2.354, 22.038, 21.956], [2.349, 23.906, 23.486], [2.35, 23.907, 20.267], [3.967, 24.84, 21.954], [3.97, 26.697, 23.501], [3.973, 26.725, 20.284], [2.353, 27.644, 21.978], [2.348, 29.494, 23.535], [2.351, 29.534, 20.317], [3.968, 30.447, 22.014], [3.969, 32.303, 23.565], [3.971, 32.33, 20.35], [2.352, 33.25, 22.041], [2.349, 35.118, 23.578], [2.351, 35.119, 20.36], [3.968, 36.052, 22.045], [3.969, 37.934, 23.562], [3.972, 37.907, 20.347], [-0.033, 19.209, 16.91], [0.034, 16.0, 16.915], [0.011, 12.804, 16.919], [0.007, 9.618, 16.915], [-0.012, 6.428, 16.914], [0.005, 3.219, 16.912], [0.003, 0.005, 16.917], [1.618, 17.619, 14.416], [1.618, 14.416, 14.416], [1.618, 11.212, 14.416], [1.618, 8.009, 14.416], [1.618, 4.805, 14.416], [1.618, 1.602, 14.416], [1.618, 20.822, 14.416], [3.237, 16.017, 11.944], [3.237, 12.814, 11.944], [3.237, 9.61, 11.944], [3.237, 6.407, 11.944], [3.237, 3.204, 11.944], [3.237, 0.0, 11.944], [3.237, 19.221, 11.944], [1.618, 14.416, 9.474], [1.618, 11.212, 9.474], [1.618, 8.009, 9.474], [1.618, 4.805, 9.474], [1.618, 1.602, 9.474], [1.618, 20.822, 9.474], [1.618, 17.619, 9.474], [3.237, 12.814, 7.0], [3.237, 9.61, 7.0], [3.237, 6.407, 7.0], [3.237, 3.204, 7.0], [3.237, 0.0, 7.0], [3.237, 19.221, 7.0], [3.237, 16.017, 7.0]]}, "structure_after_dft": {"cell_A": [[3.237, 0.0, 0.0], [0.0, 22.424, 0.0], [0.0, 0.0, 30.578]], "symbols": ["Mo", "S", "Se", "Mo", "S", "Se", "Mo", "S", "Se", "Mo", "S", "Se", "Mo", "S", "Se", "Mo", "S", "Se", "Mo", "S", "Se", "Mo", "S", "Se", "In", "In", "In", "In", "In", "In", "In", "In", "In", "In", "In", "In", "In", "In", "In", "In", "In", "In", "In", "In", "In", "In", "In", "In", "In", "In", "In", "In", "In", "In", "In", "In", "In", "In", "In"], "positions_A": [[2.357, 16.434, 21.887], [2.352, 18.322, 23.384], [2.35, 18.284, 20.164], [3.969, 19.239, 21.85], [3.975, 21.116, 23.357], [3.977, 21.097, 20.136], [2.357, 22.041, 21.83], [2.351, 23.904, 23.355], [2.35, 23.916, 20.134], [3.969, 24.844, 21.838], [3.975, 26.696, 23.38], [3.976, 26.73, 20.16], [2.358, 27.646, 21.869], [2.352, 29.496, 23.416], [2.351, 29.534, 20.197], [3.969, 30.449, 21.906], [3.975, 32.308, 23.444], [3.975, 32.327, 20.226], [2.357, 33.251, 21.926], [2.352, 35.125, 23.445], [2.351, 35.115, 20.228], [3.969, 36.056, 21.919], [3.975, 37.941, 23.421], [3.976, 37.906, 20.203], [-0.041, 19.208, 16.917], [0.04, 16.005, 16.921], [-0.036, 12.808, 16.92], [0.024, 9.617, 16.923], [-0.013, 6.422, 16.922], [-0.003, 3.213, 16.92], [0.024, 0.001, 16.92], [1.618, 17.619, 14.47], [1.618, 14.416, 14.47], [1.618, 11.212, 14.47], [1.618, 8.009, 14.47], [1.618, 4.805, 14.47], [1.618, 1.602, 14.47], [1.618, 20.822, 14.47], [3.237, 16.017, 12.022], [3.237, 12.814, 12.022], [3.237, 9.61, 12.022], [3.237, 6.407, 12.022], [3.237, 3.204, 12.022], [3.237, 0.0, 12.022], [3.237, 19.221, 12.022], [1.618, 14.416, 9.603], [1.618, 11.212, 9.603], [1.618, 8.009, 9.603], [1.618, 4.805, 9.603], [1.618, 1.602, 9.603], [1.618, 20.822, 9.603], [1.618, 17.619, 9.603], [3.237, 12.814, 7.185], [3.237, 9.61, 7.185], [3.237, 6.407, 7.185], [3.237, 3.204, 7.185], [3.237, 0.0, 7.185], [3.237, 19.221, 7.185], [3.237, 16.017, 7.185]]}}], "notes_on_the_results": {"notes": ["the sheet is polar, so its ionisation energy and affinity are those of the side that faces the contact; on the free sheet's far side the vacuum level differs from that side's by +0.74 eV, in r²SCAN"]}, "run_times": ["starting structure from the learned potential PET-MAD, 2 runs (52 to 59 atoms): 47 to 51 s each on 16 vCPUs (AMD EPYC).", "r²SCAN+rVV10 relaxation in our DFT code, 2 runs (52 to 59 atoms): 555 to 629 s each on 16 vCPUs (AMD EPYC).", "r²SCAN+rVV10 single point in our DFT code, 2 runs (52 to 59 atoms): 139 to 153 s each on 16 vCPUs (AMD EPYC, Intel Xeon).", "r²SCAN+rVV10 single points on the whole and its two parts in our DFT code, 2 runs (52 to 59 atoms): 390 to 501 s each on 16 vCPUs (Intel Xeon)."]}